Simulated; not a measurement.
{"formula": "ScHf2P3", "space_group": "Pnma", "property": "Bader charges", "method": {"name": "r²SCAN, with Bader's analysis of the density", "program": "our DFT code", "known_error": "In our tests on over 100 crystals, our DFT code's and VASP's mean charges of an element differed by 0.01 e in the median, and by about 0.3 e at most, in perchlorates, where our DFT code's match a calculation with all the electrons."}, "notes": ["A Bader charge is not an oxidation state: in a salt it's usually smaller, and in an alloy it also counts how the atoms share the space.", "Our own script averages the atoms' charges, and gives any maximum of the density on a bond between two like atoms of a non-metal or metalloid to those atoms.", "Electrons between the atoms, as in an electride, count as an atom's unless the density has a maximum there.", "The values leave out spin–orbit coupling."], "values": {"mean_charges_e": {"Sc": 1.64, "Hf": 1.84, "P": -1.78}, "mean_basin_volumes_Å3": {"Sc": 10.3, "Hf": 13.3, "P": 23.8}}, "structure": {"cell": {"a": 7.419, "b": 5.25, "c": 11.125}, "sites": [["Sc", "4c", 0.1254, 0.25, 0.0815], ["Hf", "4c", 0.124, 0.25, 0.7515], ["Hf", "4c", 0.125, 0.25, 0.4169], ["P", "4c", 0.3727, 0.25, 0.5841], ["P", "4c", 0.3751, 0.25, 0.2502], ["P", "4c", 0.3762, 0.25, 0.9161]], "relaxed_in": "r²SCAN", "starting_structure": "a calculated one from the Alexandria database"}, "ground_state": {"method": "r²SCAN", "program": "our DFT code", "energy_above_hull_meV_per_atom": 28, "magnetic_order": "none"}, "run_times": {"this_property": ["Our DFT code, r²SCAN single point with Bader charges (24 atoms, 210 k-points): 47 s on 16 vCPUs (Intel Xeon)."]}}